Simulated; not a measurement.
{"series": "Core levels of the products of the adsorption of HF on hexagonal La₂O₃(0001)", "what_changes": "how the surface is ended", "about": "These values are gathered from the members' own records, and the series may have further members that aren't given here. A pair of members is compared in the methods that have both. The methods disagree on it if two put it in opposite orders, each by more than any stated margin, and it's otherwise too close to tell if one is within that margin. Signs are counted likewise. A percentage is null where the mean size is within the margin. Agreement between methods doesn't show that they're right.", "quantities": [{"quantity": "F 1s binding energy from the clean face's vacuum level, in eV", "methods_and_checks": ["Plane-wave PAW DFT in VASP 6.6.1, as the difference of total energies with and without a core hole, corrected on a surface for the hole's periodic images. Each functional takes the same structure, which r²SCAN+rVV10 in our DFT code relaxed, mostly from a learned potential's proposal. Each element's binding energies are tied to one measured line, so the functionals' agreement on their size shows little, and it's their changes between members that test them. The runs have a frozen core, and on our test molecules r²SCAN's 2p shifts of Al, Si, P and S were on average 6 to 7% larger than all-electron PySCF's, by up to 0.6 eV, and some metals' were off by as large a share or more. A small shift whose initial- and final-state parts nearly cancel can be off by a larger one. A member with unlike atoms of an element gives the sort that its note names. Unless the quantity names an element, that atom can be of another element from one member to the next, as the one that binds comes first. Outside metals each face has its own zero, its vacuum level, so a change of binding energy between faces includes that of their potentials, and spectra wouldn't show it as it stands. Members can differ in their site and coverage, and their own records have the known errors."], "members": [{"member": "bare hexagonal La₂O₃(0001)", "note": "1s of F, bonded to 3 La of the surface; its own record has a doubt; its sort is unchecked against measurements. Its energy was slow to settle, as La₂O₃'s is without a hole too.", "r²SCAN": 688.0, "HSE06": 687.92, "PBEsol": 688.06}, {"member": "hydroxylated hexagonal La₂O₃(0001), with 10.0 OH per nm²", "note": "1s of F, bonded to La of the surface; its own record has a doubt; its sort is unchecked against measurements. Its energy was slow to settle, as La₂O₃'s is without a hole too.", "r²SCAN": 687.21, "HSE06": 687.11, "PBEsol": 687.32}], "agreement": {"margin": 0.1, "all methods": {"on_each_member's_sign": {"agree": 2, "disagree": 0}, "on_each_pair's_order": {"agree": 1, "disagree": 0}}, "HSE06 against r²SCAN": {"on_each_member's_sign": {"agree": 2, "disagree": 0}, "on_each_pair's_order": {"agree": 1, "disagree": 0}, "mean_difference": -0.09, "mean_absolute_difference_as_percent_of_the_mean_size": 0.0, "mean_absolute_difference_in_changes_between_members_as_percent_of_their_mean_size": 2.5}, "PBEsol against r²SCAN": {"on_each_member's_sign": {"agree": 2, "disagree": 0}, "on_each_pair's_order": {"agree": 1, "disagree": 0}, "mean_difference": 0.085, "mean_absolute_difference_as_percent_of_the_mean_size": 0.0, "mean_absolute_difference_in_changes_between_members_as_percent_of_their_mean_size": 6.3}}}, {"quantity": "shift from free HF's F bonded to H, in eV", "methods_and_checks": ["Plane-wave PAW DFT in VASP 6.6.1, as the difference of total energies with and without a core hole, corrected on a surface for the hole's periodic images. Each functional takes the same structure, which r²SCAN+rVV10 in our DFT code relaxed, mostly from a learned potential's proposal. Each element's binding energies are tied to one measured line, so the functionals' agreement on their size shows little, and it's their changes between members that test them. The runs have a frozen core, and on our test molecules r²SCAN's 2p shifts of Al, Si, P and S were on average 6 to 7% larger than all-electron PySCF's, by up to 0.6 eV, and some metals' were off by as large a share or more. A small shift whose initial- and final-state parts nearly cancel can be off by a larger one. A member with unlike atoms of an element gives the sort that its note names. Unless the quantity names an element, that atom can be of another element from one member to the next, as the one that binds comes first. Outside metals each face has its own zero, its vacuum level, so a change of binding energy between faces includes that of their potentials, and spectra wouldn't show it as it stands. Members can differ in their site and coverage, and their own records have the known errors."], "members": [{"member": "bare hexagonal La₂O₃(0001)", "note": "1s of F, bonded to 3 La of the surface; counted from free HF's F bonded to H; its own record has a doubt; its sort is unchecked against measurements. Its energy was slow to settle, as La₂O₃'s is without a hole too.", "r²SCAN": -6.31, "HSE06": -6.39, "PBEsol": -6.25}, {"member": "hydroxylated hexagonal La₂O₃(0001), with 10.0 OH per nm²", "note": "1s of F, bonded to La of the surface; counted from free HF's F bonded to H; its own record has a doubt; its sort is unchecked against measurements. Its energy was slow to settle, as La₂O₃'s is without a hole too.", "r²SCAN": -7.1, "HSE06": -7.2, "PBEsol": -6.99}], "agreement": {"margin": 0.1, "all methods": {"on_each_member's_sign": {"agree": 2, "disagree": 0}, "on_each_pair's_order": {"agree": 1, "disagree": 0}}, "HSE06 against r²SCAN": {"on_each_member's_sign": {"agree": 2, "disagree": 0}, "on_each_pair's_order": {"agree": 1, "disagree": 0}, "mean_difference": -0.09, "mean_absolute_difference_as_percent_of_the_mean_size": 1.3, "mean_absolute_difference_in_changes_between_members_as_percent_of_their_mean_size": 2.5}, "PBEsol against r²SCAN": {"on_each_member's_sign": {"agree": 2, "disagree": 0}, "on_each_pair's_order": {"agree": 1, "disagree": 0}, "mean_difference": 0.085, "mean_absolute_difference_as_percent_of_the_mean_size": 1.3, "mean_absolute_difference_in_changes_between_members_as_percent_of_their_mean_size": 6.3}}}, {"quantity": "shift from the substrate's own line, of a surface atom that the species has changed, in eV", "methods_and_checks": ["Plane-wave PAW DFT in VASP 6.6.1, as the difference of total energies with and without a core hole, corrected on a surface for the hole's periodic images. Each functional takes the same structure, which r²SCAN+rVV10 in our DFT code relaxed, mostly from a learned potential's proposal. Each element's binding energies are tied to one measured line, so the functionals' agreement on their size shows little, and it's their changes between members that test them. The runs have a frozen core, and on our test molecules r²SCAN's 2p shifts of Al, Si, P and S were on average 6 to 7% larger than all-electron PySCF's, by up to 0.6 eV, and some metals' were off by as large a share or more. A small shift whose initial- and final-state parts nearly cancel can be off by a larger one. A member with unlike atoms of an element gives the sort that its note names. Unless the quantity names an element, that atom can be of another element from one member to the next, as the one that binds comes first. Outside metals each face has its own zero, its vacuum level, so a change of binding energy between faces includes that of their potentials, and spectra wouldn't show it as it stands. Members can differ in their site and coverage, and their own records have the known errors."], "members": [{"member": "bare hexagonal La₂O₃(0001)", "note": "1s of surface O bonded to H and 3 La; its own record has a doubt; its sort is unchecked against measurements. Its energy was slow to settle, as La₂O₃'s is without a hole too.", "r²SCAN": 2.73, "HSE06": 2.79, "PBEsol": 2.48}, {"member": "hydroxylated hexagonal La₂O₃(0001), with 10.0 OH per nm²", "note": "1s of surface O bonded to 2 H and 2 La; its own record has a doubt; its sort is unchecked against measurements. Its energy was slow to settle, as La₂O₃'s is without a hole too.", "r²SCAN": 4.19, "HSE06": 4.25, "PBEsol": 3.84}], "agreement": {"margin": 0.1, "all methods": {"on_each_member's_sign": {"agree": 2, "disagree": 0}, "on_each_pair's_order": {"agree": 1, "disagree": 0}}, "HSE06 against r²SCAN": {"on_each_member's_sign": {"agree": 2, "disagree": 0}, "on_each_pair's_order": {"agree": 1, "disagree": 0}, "mean_difference": 0.06, "mean_absolute_difference_as_percent_of_the_mean_size": 1.7, "mean_absolute_difference_in_changes_between_members_as_percent_of_their_mean_size": 0.0}, "PBEsol against r²SCAN": {"on_each_member's_sign": {"agree": 2, "disagree": 0}, "on_each_pair's_order": {"agree": 1, "disagree": 0}, "mean_difference": -0.3, "mean_absolute_difference_as_percent_of_the_mean_size": 8.7, "mean_absolute_difference_in_changes_between_members_as_percent_of_their_mean_size": 6.8}}}]}